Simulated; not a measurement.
{"formula": "LaRu2AsN", "space_group": "Cmcm", "property": "relaxed structure and formation energy", "method": {"name": "r²SCAN", "program": "dft", "known_error": "On compounds other than oxides and halides in our tests, it missed measured formation enthalpies by 0.06 eV per atom and volumes by 1.6% on average. Its competing phases and elements may have used one too. Put on one zero, their energies agreed within 0.13 meV per atom in nine of ten, but about one magnetic run in fifty ended in another state."}, "notes": ["A learned potential took the relaxation's first steps, and DFT finished it. No distortion of lower symmetry was looked for, except any that an order of spins or orbitals brings, so the crystal may be unstable against one.", "The hull is built from a list of measured and predicted phases of these elements, in the same method. Most of those were relaxed by a learned potential and then loosely by DFT, which in a few left the potential's cell as it was.", "In our tests the cohesive energies of 22 transition metals missed by 0.4 eV per atom on average, and a compound carries its elements' errors in proportion.", "The states at the Fermi level are averaged over about 0.1 eV.", "Our list of phases has no other structure of this formula, so none was compared."], "values": {"formation_energy_eV_per_atom": -0.755, "energy_above_hull_meV_per_atom": 27, "cohesive_energy_eV_per_atom": 5.59, "band_gap_eV": 0.0, "states_at_fermi_level_per_eV_per_atom": 0.48, "unenhanced_sommerfeld_coefficient_mJ_per_K2_per_mol_of_atoms": 1.13, "density_g_per_cm3": 8.83, "volume_Å3_per_atom": 16.17, "magnetic_order": "none", "dimensions_of_bonding": 3, "is_polar": false, "nearest_neighbours_Å": {"Ru–N": 1.89, "Ru–As": 2.51, "La–N": 2.72}, "neighbours": {"La": "4 N at 2.72 Å, 3 As (1 at 3.12 and 2 at 3.22 Å), 10 Ru (4 at 3.23, 4 at 3.39 and 2 at 3.61 Å) and 2 La at 3.78 Å", "Ru": "1 N at 1.89 Å, 3 As (1 at 2.51 and 2 at 2.55 Å), 3 Ru at 2.88 Å and 5 La (2 at 3.23, 2 at 3.39 and 1 at 3.61 Å) [RuNAs₃ tetrahedron, angles 101 to 114°]", "As": "6 Ru (2 at 2.51 and 4 at 2.55 Å) and 3 La (1 at 3.12 and 2 at 3.22 Å)", "N": "2 Ru at 1.89 Å (180° apart) and 4 La at 2.72 Å"}, "lowest_mixture_of_other_formulas": [{"formula": "LaRuAsN", "space_group": "P4/nmm", "share_of_atoms": 0.8, "formation_energy_eV_per_atom": -0.978, "structure_is_by_analogy": true}, {"formula": "Ru", "share_of_atoms": 0.2}], "energy_above_that_mixture_meV_per_atom": 27}, "structure": {"cell": {"a": 3.919, "b": 11.339, "c": 7.279}, "sites": [["La", "4c", 0, 0.4546, 0.25], ["Ru", "8f", 0, 0.163, 0.052], ["As", "4c", 0, 0.7295, 0.25], ["N", "4a", 0, 0, 0]], "relaxed_in": "r²SCAN", "before_relaxation": {"source": "a calculated one, made by putting other elements into a structure from the Materials Project or the Crystallography Open Database and relaxing it with the learned potential PET-OMat", "space_group": "Cmcm", "cell": {"a": 3.949, "b": 11.324, "c": 7.336}, "sites": [["La", "4c", 0, 0.4541, 0.25], ["Ru", "8f", 0, 0.1631, 0.0518], ["As", "4c", 0, 0.7297, 0.25], ["N", "4a", 0, 0, 0]]}}, "notes_on_the_results": {"notes": ["The formation energy is relative to double hcp La, hcp Ru, black As (not its usual form) and N₂ molecules.", "No lower state came from starting with parallel or opposed spins."]}, "run_times": {"relaxation_and_ground_state": ["The learned potential PET-MAD, first guess at the structure, which DFT may not use (10 atoms): 15 s on 4 vCPUs (AMD EPYC).", "r²SCAN single point, 10 runs (10 atoms): from 13 s (300 k-points, light settings) to 34 s (216 k-points, spin-polarised, light settings) on 4 vCPUs (AMD EPYC), summing to 3.7 min.", "r²SCAN single point, 3 runs (spin-polarised, light settings): from 11 s (10 atoms, 216 k-points) to 18 s (20 atoms, 150 k-points) on 16 vCPUs (AMD EPYC), summing to 42 s.", "r²SCAN relaxation (10 atoms, 240 k-points, 6 steps): 13 s on 16 vCPUs (AMD EPYC).", "r²SCAN single point with band energies (10 atoms, 300 k-points, bands at 244 k-points): 17 s on 16 vCPUs (AMD EPYC).", "Together these used 35 vCPU-minutes."]}}